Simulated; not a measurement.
{"formula": "Li2MoOF5", "space_group": "Cm", "property": "band gap", "method": {"name": "HSE06, without phonons or spin–orbit coupling", "program": "dft", "known_error": "In our one test on a magnet of a 4d or 5d metal HSE06's gap was about 2 eV wider than the measured one, and in 44 magnetic insulators of 3d metals it missed by 0.7 eV on average."}, "notes": ["The least direct gap is taken within one spin.", "Excitations within a partly filled d shell can absorb light far below this gap.", "An atomic sphere holds only a third to three quarters of a 4d or 5d ion's spin.", "Coordinates of k are in the reciprocal axes of the conventional cell.", "The remaining notes are on the crystal's structure and ground state.", "The gap in r²SCAN+U may be too narrow, but a U on Mo or W can also open a gap in a crystal that is really a metal.", "r²SCAN+U can choose the wrong magnetic order, or give one to a crystal that really has none.", "A U can give moments to a compound with one d electron that really has none, as it does the metal SrVO₃, and VO₂, whose ions really pair."], "caution": "The crystal's structure or ground state is in some doubt; see the notes after the results.", "structure": {"cell": {"a": 4.891, "b": 8.585, "c": 4.523, "beta": 90.1}, "sites": [["Li", "4b", 0, 0.1653, 0], ["Mo", "2a", 0.4862, 0, 0.5045], ["O", "2a", 0.2079, 0, 0.7239], ["F", "2a", 0.8247, 0, 0.2364], ["F", "4b", 0.1843, 0.3376, 0.7274], ["F", "4b", 0.3534, 0.1602, 0.2234]], "relaxed_in": "r²SCAN+U (U = 2.7 eV on Mo)", "starting_structure": "a guess, made by putting other elements into another crystal's structure, and relaxing or resizing it with learned potentials"}, "values": {"band_gap_eV": 3.32, "gap_type": "indirect", "valence_top_at": "Γ", "conduction_bottom_at": "zone-boundary point k = (0.5, 0.5, 0)", "least_direct_gap_eV": 3.41, "least_direct_gap_at": "zone-boundary point k = (0.5, 0.5, 0)", "sizes_of_the_largest_moments_within_atomic_spheres_μB": {"Mo": 0.45}}, "ground_state": {"method": "r²SCAN+U", "program": "dft", "energy_above_hull_meV_per_atom": 0, "band_gap_eV": 2.79, "magnetic_order": "ferromagnetic", "kind_of_order_is_decided_in_this_method": false}, "notes_on_the_results": {"notes": ["Both edges belong to the majority spin.", "The remaining notes are on the crystal's structure and ground state.", "The magnetic order is undecided, since the lowest states are too close to rank with confidence.", "The gap depends on the order: in r²SCAN+U and on the same k-points, another state, with opposed spins and no net moment, has a gap that is 0.07 eV wider."]}, "run_times": {"this_property": ["HSE06 single point with band energies (9 atoms, 80 k-points, bands at 5 k-points, spin-polarised): 28 s on 16 vCPUs (Intel Xeon)."]}}